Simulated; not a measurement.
{"material": "amorphous Si₄₂N₃₅H₂₃ at 2.465 g/cm³", "family": "covalent amorphous films", "design": {"base": "Si", "second": "N", "second_percent": 35, "third": "H", "third_percent": 23, "fourth": null, "fourth_percent": 0, "packing": 94}, "nominal_atomic_percent": {"H": 23.0, "N": 35.0, "Si": 42.0}, "method": "One cell of this glass, which learned potentials quenched from the melt and DFT then relaxed. One cell's values scatter about the glass's. Springs hindered gas molecules from forming while it was hot, and where there is Si they also hinder any O from bonding to C or H. The density is an input. So fast a quench leaves far more dangling bonds than a real film has, and the composition may really crystallise or unmix. VASP then calculated the cells in r²SCAN+rVV10 at one k-point, without spin. A cell counts as relaxed if no force is over 0.15 eV/Å. A learned potential proposes how the ions follow a strain or a field, and directions in which it slides are pinned. That can leave one cell's modulus a fifth too high. The moduli are Voigt's averages, an upper bound. Neighbours are counted within 0.4 Å of the sum of their covalent radii but not across four-membered rings, and their means are over the atoms other than hydrogen. The mean bond length averages each kind of bond's median, and leaves out bonds to hydrogen. The formation energy is from the elements' crystals and molecules, whose runs had their own cutoff and k-meshes, with no correction. The electrons' responses are plain r²SCAN's. The spectrum is of independent electrons on a finer mesh, with the empty bands raised by HSE06's shift. The index is at 633 nm, from ε∞ in a finite field, with that spectrum's dispersion. A defect's absorption can pull a cell's index below √ε∞.", "check_against_measurements": {"summary": "Against measurements on deposited films, at their measured densities, this method's mean error, and its root-mean-square error in a change, were: Young's modulus 15% high and 31% (9 cases, and 4 with no value); index 31% high and 76% (10 cases, and 7 with no value); dielectric constant κ 4% low and 23% (13 cases, and 1 with no value). Over amorphous materials of all sorts, they were 1% high and 2% for 50 bond lengths, and 1% high and 13% for 53 coordination numbers. The index did no better than predicting no change. No formation energy or thermal conductivity was compared.", "properties": {"Young's modulus": {"bar": "missed, with an error in a change of 31%, against a bar of 22% and 143% for predicting no change", "least_change_taken_as_resolved": "37%"}, "dielectric constant κ": {"bar": "missed, with an error in a change of 23%, against a bar of 15% and 40% for predicting no change", "least_change_taken_as_resolved": "27%"}, "mean bond length": {"bar": "missed, with an error in a change of 2.7% among films, against a bar of 2% and 22% for predicting no change", "least_change_taken_as_resolved": "4%"}, "mean coordination number": {"bar": "missed, with an error in a change of 13% (15% among films), against a bar of 10% and 69% for predicting no change", "least_change_taken_as_resolved": "17%"}}, "failed": {"refractive index": "an error in a change of 76%, against a bar of 3.5% and 18% for predicting no change"}}, "atoms_in_the_cell": {"H": 27, "N": 41, "Si": 49}, "density_g_per_cm3": 2.465, "youngs_modulus_gpa": 140.363, "mean_coordination": 3.511, "mean_bond_length_angstrom": 1.852, "formation_energy_ev_per_atom": -0.62, "pressure_gpa": 2.052, "bulk_modulus_gpa": 89.997, "shear_modulus_gpa": 56.595, "failures": [], "structure_from_the_learned_potential": {"cubic_cell_side_angstrom": 11.003, "positions_angstrom": {"H": [[0.282, 1.638, 7.27], [7.802, 7.285, 9.72], [5.087, 8.776, 8.837], [5.724, 5.495, 1.953], [4.783, 8.404, 6.574], [3.131, 8.596, 7.165], [0.515, 8.771, 2.673], [8.462, 2.116, 8.376], [6.129, 6.54, 8.31], [0.895, 7.699, 0.409], [4.153, 5.483, 9.608], [2.071, 6.369, 1.071], [4.134, 3.863, 9.37], [7.416, 10.49, 3.672], [7.151, 4.954, 9.809], [9.093, 3.343, 6.56], [5.076, 1.689, 9.4], [9.695, 5.409, 8.172], [2.966, 8.79, 9.794], [0.385, 4.654, 4.753], [1.963, 4.108, 10.855], [6.55, 4.445, 7.494], [10.693, 3.902, 6.765], [9.565, 10.31, 1.39], [5.714, 2.493, 7.171], [9.737, 10.18, 4.134], [1.687, 10.032, 10.9]], "N": [[4.76, 10.52, 10.795], [10.642, 5.383, 0.073], [9.17, 2.955, 0.16], [9.057, 9.808, 9.888], [8.574, 0.43, 5.991], [0.098, 3.243, 9.257], [6.542, 3.21, 1.133], [10.481, 7.587, 9.27], [4.002, 4.758, 8.912], [0.653, 10.913, 5.735], [9.051, 1.412, 8.817], [7.702, 7.553, 3.214], [10.633, 1.675, 4.33], [2.669, 0.823, 9.294], [8.411, 1.587, 2.426], [7.139, 9.423, 1.127], [6.428, 1.703, 4.574], [9.353, 7.782, 0.866], [10.345, 6.484, 3.124], [4.381, 3.594, 5.617], [8.287, 3.263, 5.951], [3.837, 2.116, 0.536], [5.826, 0.771, 2.036], [0.576, 10.163, 8.496], [6.791, 4.27, 3.87], [1.866, 7.135, 4.349], [0.127, 6.829, 6.553], [6.343, 1.696, 7.245], [7.091, 10.393, 8.138], [10.283, 3.776, 2.526], [7.309, 0.782, 10.8], [8.294, 5.331, 1.609], [7.546, 6.065, 5.777], [4.512, 3.104, 2.982], [0.047, 0.846, 10.66], [7.147, 8.9, 5.735], [2.907, 5.973, 6.618], [2.212, 8.64, 6.737], [1.268, 5.588, 8.805], [9.533, 9.082, 7.089], [2.161, 3.43, 7.299]], "Si": [[4.061, 1.034, 10.248], [2.611, 4.959, 7.939], [10.64, 7.132, 10.926], [3.303, 0.572, 7.64], [7.94, 7.564, 4.985], [4.2, 5.424, 5.604], [10.172, 9.17, 8.712], [8.914, 6.841, 2.231], [10.06, 0.242, 5.112], [6.21, 10.785, 0.691], [6.415, 8.25, 2.234], [8.06, 0.128, 9.381], [7.839, 2.099, 0.833], [4.391, 8.918, 10.157], [3.155, 9.403, 1.949], [9.627, 4.374, 1.04], [0.791, 4.561, 10.093], [5.478, 9.434, 5.729], [2.342, 2.395, 1.44], [3.406, 5.928, 1.546], [5.134, 2.317, 1.624], [5.623, 0.12, 7.417], [6.67, 6.351, 9.864], [4.661, 8.917, 3.598], [8.071, 9.927, 6.763], [1.522, 10.179, 7.019], [10.082, 7.996, 5.751], [1.26, 10.955, 9.837], [1.339, 1.21, 4.706], [10.25, 4.897, 3.852], [7.067, 0.836, 3.24], [8.795, 9.37, 0.551], [6.217, 5.717, 6.816], [10.839, 6.335, 8.157], [10.098, 2.098, 9.977], [0.531, 3.028, 7.611], [8.123, 4.632, 4.925], [1.776, 7.132, 6.064], [0.368, 7.768, 3.754], [7.479, 1.769, 5.949], [0.489, 1.058, 1.314], [3.04, 2.495, 6.139], [5.155, 7.137, 0.484], [5.514, 3.157, 4.34], [10.055, 2.082, 2.762], [6.836, 4.581, 2.164], [3.48, 6.81, 3.725], [2.987, 4.041, 2.914], [2.181, 0.301, 2.719]]}}, "structure_relaxed_by_dft": {"cubic_cell_side_angstrom": 11.003, "positions_angstrom": {"H": [[0.301, 1.608, 7.296], [7.761, 7.301, 9.649], [5.054, 8.76, 8.816], [5.707, 5.505, 1.956], [4.838, 8.316, 6.599], [3.183, 8.591, 7.121], [0.469, 8.806, 2.702], [8.452, 2.121, 8.373], [6.078, 6.607, 8.247], [0.91, 7.712, 0.416], [4.062, 5.384, 9.711], [2.064, 6.427, 1.181], [4.254, 3.84, 9.198], [7.431, 10.468, 3.679], [7.099, 4.958, 9.757], [9.106, 3.347, 6.566], [5.056, 1.79, 9.345], [9.678, 5.388, 8.148], [2.936, 8.803, 9.8], [0.336, 4.668, 4.805], [2.054, 4.19, 10.862], [6.536, 4.445, 7.519], [10.675, 3.87, 6.805], [9.545, 10.301, 1.414], [5.724, 2.492, 7.205], [9.742, 10.118, 4.194], [1.736, 10.064, 10.941]], "N": [[4.801, 10.547, 10.711], [10.666, 5.376, 0.08], [9.178, 2.963, 0.158], [9.046, 9.791, 9.885], [8.572, 0.43, 6.002], [0.155, 3.226, 9.29], [6.548, 3.203, 1.144], [10.478, 7.561, 9.272], [4.016, 4.781, 8.893], [0.66, 10.919, 5.771], [9.056, 1.423, 8.811], [7.679, 7.553, 3.203], [10.641, 1.643, 4.329], [2.668, 0.822, 9.272], [8.419, 1.577, 2.421], [7.116, 9.406, 1.104], [6.451, 1.707, 4.572], [9.344, 7.768, 0.854], [10.331, 6.494, 3.138], [4.408, 3.597, 5.624], [8.287, 3.279, 5.965], [3.861, 2.124, 0.509], [5.83, 0.758, 2.033], [0.593, 10.113, 8.51], [6.8, 4.279, 3.873], [1.877, 7.153, 4.321], [0.136, 6.862, 6.561], [6.358, 1.694, 7.263], [7.09, 10.391, 8.143], [10.263, 3.786, 2.552], [7.324, 0.787, 10.803], [8.289, 5.333, 1.595], [7.522, 6.085, 5.8], [4.518, 3.092, 2.992], [0.007, 0.803, 10.648], [7.148, 8.918, 5.717], [2.893, 5.961, 6.585], [2.256, 8.643, 6.705], [1.269, 5.581, 8.793], [9.517, 9.065, 7.094], [2.164, 3.432, 7.287]], "Si": [[4.08, 1.071, 10.197], [2.611, 4.962, 7.924], [10.652, 7.126, 10.933], [3.306, 0.566, 7.624], [7.928, 7.581, 4.975], [4.177, 5.41, 5.567], [10.168, 9.148, 8.716], [8.902, 6.837, 2.225], [10.066, 0.22, 5.141], [6.213, 10.789, 0.673], [6.375, 8.252, 2.224], [8.071, 0.133, 9.382], [7.848, 2.102, 0.834], [4.374, 8.932, 10.139], [3.205, 9.504, 1.954], [9.633, 4.378, 1.048], [0.84, 4.558, 10.113], [5.469, 9.396, 5.764], [2.349, 2.382, 1.393], [3.381, 5.879, 1.595], [5.137, 2.309, 1.631], [5.626, 0.126, 7.439], [6.633, 6.361, 9.838], [4.647, 8.939, 3.642], [8.062, 9.927, 6.766], [1.542, 10.162, 7.035], [10.086, 8.006, 5.752], [1.265, 10.941, 9.843], [1.348, 1.199, 4.714], [10.226, 4.906, 3.872], [7.079, 0.816, 3.241], [8.787, 9.365, 0.557], [6.188, 5.696, 6.822], [10.831, 6.315, 8.15], [10.104, 2.101, 9.976], [0.541, 3.008, 7.632], [8.119, 4.649, 4.936], [1.779, 7.146, 6.043], [0.369, 7.772, 3.751], [7.488, 1.773, 5.96], [0.496, 1.101, 1.279], [3.051, 2.503, 6.126], [5.09, 7.145, 0.49], [5.532, 3.152, 4.331], [10.062, 2.079, 2.761], [6.826, 4.591, 2.157], [3.514, 6.845, 3.706], [2.925, 3.947, 2.954], [2.14, 0.32, 2.717]]}}, "run_times": ["melt and quenches on learned NEPs in LAMMPS, and an anneal on PET-MAD-S 1.6, 6 runs (117 to 118 atoms): 6,248 to 6,514 s each on 4 vCPUs (AMD EPYC).", "r²SCAN+rVV10 relaxation in VASP, 6 runs (117 to 118 atoms): 460 to 1,961 s each on 16 vCPUs (AMD EPYC, Intel Xeon).", "r²SCAN response to a field in VASP, 4 runs (117 to 118 atoms): 1,190 to 2,591 s each on 16 vCPUs (AMD EPYC).", "r²SCAN+rVV10 force constants in VASP, 4 runs (117 to 118 atoms): 735 to 1,299 s each on 16 vCPUs (AMD EPYC).", "r²SCAN+rVV10 elastic constants in VASP, 5 runs (117 to 118 atoms): 736 to 1,708 s each on 16 vCPUs (AMD EPYC).", "HSE06 levels in VASP, 4 runs (117 to 118 atoms): 115 to 159 s each on 16 vCPUs (AMD EPYC, Intel Xeon).", "r²SCAN optical spectrum in VASP, 4 runs (117 to 118 atoms): 340 to 727 s each on 16 vCPUs (AMD EPYC, Intel Xeon).", "r²SCAN+rVV10 elastic constants in VASP, with no result: 473 s on 16 vCPUs (AMD EPYC)."]}